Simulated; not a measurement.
{"formula": "NbCrPd6", "space_group": "P4/mmm", "property": "magnetocrystalline anisotropy and orbital moments", "method": {"name": "r²SCAN with spin–orbit coupling, in the projected form, by second variation, summed by tetrahedra", "program": "dft", "known_error": "On 20 ferromagnetic metals in our tests, given their measured structures and orders, it had the measured easy direction for 16 and the anisotropy constant within a factor of two for 10, but another order can reverse its sign. r²SCAN has no unique form for spins that can tilt. On 60 random magnets with small cells, in the DFT code but with smearing, older PAW data and coarser k-meshes, the spin–orbit part in its multicollinear form, which we trust less, differed from the projected form's by a median of 21%, and had the other sign for 6. In the projected form, second variation came within 10% of self-consistent runs for 56 of the 58 of those that had both."}, "notes": ["In the calculated order, spins are opposed in all of the Cr–Cr pairs at 3.93 Å and in none at 5.55 Å. The real crystal's pattern can be another.", "The anisotropy is for 0 K, and includes the dipolar energy.", "The remaining notes are on the crystal's structure and ground state.", "r²SCAN can give a metal moments that are too large, or that the real one lacks, and can choose the wrong order."], "values": {"anisotropy_constant_MJ_per_m3": 0.14, "anisotropy_energy_meV_per_magnetic_atom": 0.11, "easy_axis": "c", "direction_is_clear_of_the_k_point_error": true}, "structure": {"cell": {"a": 3.925, "c": 7.833}, "sites": [["Nb", "1a", 0, 0, 0], ["Cr", "1b", 0, 0, 0.5], ["Pd", "1c", 0.5, 0.5, 0], ["Pd", "1d", 0.5, 0.5, 0.5], ["Pd", "4i", 0, 0.5, 0.2452]], "relaxed_in": "r²SCAN", "starting_structure": "a calculated one from the Alexandria database"}, "ground_state": {"method": "r²SCAN", "program": "dft", "energy_above_hull_meV_per_atom": 0, "magnetic_order": "antiferromagnetic"}, "notes_on_the_results": {"notes": ["Spin–orbit coupling is added to the collinear state by second variation. In r²SCAN the spin moments within atomic spheres are Cr ±3.58 μB.", "The easy axis is c. Spins at right angles to it, along a, cost 0.109 meV per magnetic atom more, so K = 0.145 MJ/m³, to within about 0.036 from the k-points and how they are summed.", "In meV per magnetic atom, the energy along a less that along c is made of +0.128 from spin–orbit coupling in second variation with smearing, −0.042 from removing the smearing and +0.024 from the dipolar fields between the atoms (without a sample's shape). Half the change in each element's spin–orbit energy is Nb +0.097, Cr +0.031, Pd +0.008. That splits what two elements cause together equally between them, and would add up to the first part if second order were exact.", "Orbital moments projected on orthogonalised (Löwdin) atomic orbitals are all under 0.002 μB.", "The dipolar part is summed over the spin density of the run without spin–orbit coupling. It leaves out each atom's field on itself, taking an atom to be all the points that lie nearest to it.", "In its projected form, r²SCAN sees the spin density only along the direction that is being tested, so a tilt of the spins away from that direction has no exchange field.", "The finest k-mesh has 1,176 points. The directions' energies are summed on it by tetrahedra, which have no smearing but converge more slowly with the k-mesh. The density, the spin and orbital moments and the elements' shares have a Gaussian smearing of 0.1 eV. The PAW data and the cutoff, of 528 eV, are the defaults of the DFT code."]}, "run_times": {"this_property": ["r²SCAN single point (16 atoms, 147 k-points, spin-polarised): 26 s on 4 vCPUs (Intel Xeon).", "NumPy and SciPy, dipolar sum over the spin density: 9 s on 4 vCPUs (Intel Xeon).", "r²SCAN single point with force-theorem magnetic anisotropy, continued from the converged state (16 atoms, 147 k-points, 1,176-point k-mesh for the non-self-consistent bands, spin-polarised): 4.6 min on 4 vCPUs (Intel Xeon).", "Together these used 21 vCPU-minutes."]}}